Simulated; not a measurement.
{"material": "amorphous W₆₈Si₃₂", "nominal_atomic_percent": {"Si": 32.0, "W": 68.0}, "how_its_cells_were_made": "The learned potential PET-MAD-S 1.6 cooled 6 melts of about 100 atoms (starting temperature 2900 to 3300 K) at 31 to 36 K/ps, with its pressure corrected to DFT's, to 45% of their starting temperature, and then to 300 K in a few ps. VASP, in r²SCAN at one k-point, without spin, then relaxed each glass's atoms and volume at 0 K. So fast a quench leaves more disorder than a real glass has, and the composition may really crystallise or unmix.", "cell": "Number 6 of 6. One cell's values scatter about the glass's.", "atoms_in_the_cell": {"Si": 32, "W": 68}, "structure": {"method": "A learned potential's quench, relaxed in r²SCAN by VASP.", "cubic_cell_side_angstrom": 11.485, "positions_angstrom": {"Si": [[5.52, 2.6, 4.38], [8.89, 3.48, 6.11], [10.29, 10.55, 2.46], [6.2, 8.93, 3.09], [10.26, 3.94, 3.59], [6.24, 9.99, 1.03], [9.92, 5.59, 7.47], [7.03, 0.7, 7.34], [4.52, 5.87, 0.71], [3.66, 1.18, 7.57], [8.19, 6.62, 9.18], [5.77, 6.03, 3.25], [9.65, 1.21, 3.41], [1.29, 4.6, 8.04], [2.48, 7.37, 2.44], [0.89, 1.07, 3.68], [10.43, 7.7, 8.6], [0.01, 11.45, 7.38], [0.3, 6.41, 0.35], [5.64, 2.32, 9.12], [4.11, 0.52, 1.03], [8.93, 5.01, 11.38], [1.15, 6.96, 8.75], [4.73, 6.06, 7.95], [3.75, 10.31, 4.26], [7.59, 9.9, 7.94], [0.33, 6.84, 5.58], [4.77, 7.35, 10.42], [5.84, 7.36, 6.16], [8.44, 0.63, 10.0], [11.43, 10.61, 4.97], [10.96, 3.09, 8.75]], "W": [[6.44, 9.81, 5.69], [3.31, 1.26, 10.04], [9.71, 7.78, 10.96], [0.02, 8.51, 1.55], [8.17, 10.47, 3.78], [9.61, 5.78, 5.06], [7.45, 4.34, 4.09], [9.06, 6.24, 2.19], [0.27, 0.75, 9.87], [8.51, 3.94, 8.86], [7.7, 7.45, 4.33], [4.17, 3.95, 2.74], [2.56, 5.6, 4.19], [0.4, 4.29, 5.63], [3.19, 8.35, 8.81], [3.89, 9.48, 1.97], [6.12, 2.26, 1.9], [2.27, 5.02, 1.21], [3.18, 2.93, 5.59], [11.25, 1.27, 1.41], [10.19, 8.51, 4.21], [6.68, 4.87, 1.23], [11.2, 4.08, 1.19], [2.57, 7.78, 0.07], [5.22, 10.75, 8.41], [10.22, 10.56, 11.46], [4.38, 3.43, 11.25], [8.74, 3.07, 1.89], [6.05, 5.09, 9.83], [9.28, 10.64, 6.23], [4.82, 5.03, 5.49], [4.99, 0.53, 5.7], [2.19, 2.15, 1.07], [3.45, 1.3, 3.38], [3.74, 9.28, 6.51], [1.84, 10.76, 0.19], [1.72, 8.59, 4.54], [7.59, 9.8, 10.44], [9.87, 10.18, 8.87], [6.15, 8.04, 8.52], [9.95, 2.42, 10.93], [2.93, 5.54, 9.96], [1.48, 3.31, 10.36], [7.31, 2.9, 11.02], [8.56, 8.85, 1.61], [2.57, 6.39, 6.77], [10.89, 5.34, 9.74], [0.63, 8.96, 7.01], [1.41, 10.42, 2.79], [10.97, 1.77, 5.54], [7.36, 5.55, 6.93], [8.78, 7.93, 6.76], [3.72, 3.7, 8.24], [7.77, 1.43, 4.99], [9.35, 1.51, 7.81], [4.33, 7.78, 4.29], [0.69, 9.11, 10.13], [7.08, 7.25, 11.35], [1.35, 2.11, 7.58], [5.82, 0.03, 3.2], [4.33, 9.97, 10.8], [1.33, 3.39, 3.38], [2.15, 0.01, 5.77], [6.0, 0.64, 10.92], [8.18, 0.4, 1.19], [6.25, 3.13, 6.82], [2.21, 10.78, 8.6], [0.17, 6.2, 3.07]]}}, "density": {"method": "The volume that VASP's r²SCAN gave after the learned potential's quench.", "known_error": "Against 31 measured amorphous metals it was 3% high on average, and its root-mean-square error in a change was 9%.", "g_per_cm3": 14.7}, "resistivity": {"method": "Calculated by the Kubo–Greenwood formula, in r²SCAN without spin, by our plane-wave PAW DFT code, at 500 eV on a shifted 3×3×3 mesh. The formula's delta function is broadened to a half-width of 0.1 eV at 1/e of its height. The conductivity is averaged over the axes. The structure is VASP's relaxed one, with no thermal motion, so the temperature enters only by the Fermi function. Spin–orbit coupling, localisation beyond the cell, and a real sample's impurities, voids and surfaces are left out.", "known_error": "It narrowly missed our bar on 93 measured amorphous metals with under 40% of Mn, Fe and Co. It was about 10% low on average, and the root-mean-square error of the logarithm was 26% (32% among films), against 53% for one constant. By a split made afterwards, the 71 that are based on transition metals give 21% against 28%, with 83% of clearly different pairs in the right order, where our bar is 85%. All ten that measure over 300 µΩ cm came out at 0.4 to 0.7 of that. Only one of the 93 held nitrogen, and none was a boride or phosphide of an early transition metal.", "at_300_k_microohm_cm": 155.0, "at_other_broadenings_microohm_cm": {"0.05 eV": 160.0, "0.2 eV": 161.0, "0.4 eV": 161.0}, "notes_on_the_results": {"cautions": ["Among the checked alloys that were calculated at 100 to 200 µΩ cm, one constant did as well as this method (22%), so a small difference from another such alloy may not be real."]}}, "density_of_states": {"method": "Our sums over the same levels, in r²SCAN without spin, by our plane-wave PAW DFT code, each broadened by exp(−x²/s²) with s = 0.15 eV, and counting both spins.", "known_error": "It wasn't checked against measurements. A measured Sommerfeld coefficient is larger than the bare one, by the electrons' coupling to vibrations and spins.", "at_the_fermi_level_per_ev_and_atom": 0.54}, "run_times": ["r²SCAN ground state and Kubo–Greenwood sums in our DFT code (100 atoms): 175 s on 16 vCPUs (AMD EPYC)."]}